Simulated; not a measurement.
{"film": "amorphous In–Sn–Zn oxide (In:Sn:Zn = 1:1:1)", "defect": "one H in an oxygen vacancy", "series": "Single H atoms in oxygen vacancies in amorphous In–Sn–Zn oxide (In:Sn:Zn = 1:1:1), from site to site", "method": "Plane-wave PAW DFT in our DFT code, at the one k-point (¼, ¼, ¼) and at the film's own fixed lattice. r²SCAN found the structures, with the middle of a smooth cutoff at 330 eV in the searches and then at 540 eV. HSE06, DD-PBE0 and HISS are single points at those structures, at 510 eV. DD-PBE0 has 1/ε∞ = 0.256 of exact exchange, by the film's calculated ε∞, and HISS is a double range-separated hybrid. An even number of electrons was relaxed without spin, and then tested for a lower magnetic state in r²SCAN, but in the hybrids only at saddles with a narrow gap. \"HSE06, relaxed\" is no single point, but has each structure converged again in HSE06. At each charge DFT relaxed starting structures about the site, and for a full shell that stayed there a learned potential proposed more. The lowest form at the site was taken, which needn't be the lowest in the cell. Where hops were searched, it then settled, step by step, into any lower minimum that it reaches with its electrons kept, either over less than 0.2 eV or, if that minimum is no hop away, by a way no higher than its lowest hop. Values are for the settled form unless they say otherwise. Only forms with the H on metal were searched, and a hydroxyl beside trapped electrons may lie lower, as one did by 1.1 eV in r²SCAN in a cell of amorphous SnO₂. Further electrons count as the defect's if a metal within 4.2 Å of the H has a good share of them, so their trap may be a new bond beside it. Some starts at −1 moved metals, an O or the H by 1 to 3 Å to make room for one, and how fast such a form arises is unknown. The learned potential followed up only the first round of those starts, and only where that gave a new or lower form. A formation energy has the Fermi level at the conduction edge, counts O from ½O₂ and H from ½H₂ at rest, and has Kumagai and Oba's correction for a charge's images. A level (q/q′) is the Fermi level at which those charges tie. Levels are counted from the same method's conduction edge in the perfect cell, with its atoms at rest, so a negative one is in the gap and a positive one in the band. That edge is at Γ, from a 2×2×2 mesh. Electrons that spread over more than a quarter of the atoms are the band's, and give no value. Atoms' shares and charges, lengths and harmonic wavenumbers are r²SCAN's. A free energy adds the ideal gas and three modes for each atom that comes or goes, and no other change in the film's vibrations or edges. To see whether the glass itself had relaxed, each full shell's form was undone, with any missing O put back in the best of up to 25 holes. A form one hop away wasn't, and may include such a gain. It's the end of one of the lowest few hops, and others may end lower. A metal counts as bonded to O and to H within 2.65 and 2.45 Å for In, 2.6 and 2.35 Å for Sn and 2.5 and 2.25 Å for Zn. A bond to O is broken or made if it passes that by 0.15 Å on both sides. Coordinates are in Å from the O, the vacant site, the H or the middle of two H.", "film's_making": "The film is modelled by 6 cubic and periodic cells of 150 atoms, with no surface and no hydrogen of their own. They're fully oxidised (In at +3, Sn at +4, Zn at +2), so no cation dopes them, and they have no carriers. A learned potential cooled each from a melt, at 30 K/ps from 1,900 to 700 K, at no pressure. Its cations began mixed at random, and cells so small can't show whether they would separate. 1 more of this film's cells was dropped for beginning to crystallise. r²SCAN relaxed the cells to zero pressure, though a cube keeps a shear stress, mostly of 1 to 2 GPa, and aged them: it put a vacancy (neutral, and +2) or a proton at each O, or a hydride beside each metal atom, relaxed, undid that and relaxed again, and kept forms that were over 0.04 eV lower with no O–O or metal–metal bond. A wider search can still find lower ones. A sputtered or ALD film isn't made so, and its structure may differ.", "known_errors": "A random sample of defects was repeated, across some tens of amorphous oxides of In or Sn with various other cations. At the same structures, 34 r²SCAN levels differed in VASP by 0.03 eV, and 70 formation energies by 0.05 (root mean squares; 2 and 4% of the gap). From each method's conduction edge, 136 levels lay on average 0.53 eV higher in r²SCAN than in the RPA with G₀W₀'s edge, and 0.38 higher in HSE06 (20 and 14% of G₀W₀'s gap). DD-PBE0's and HISS's differed from the RPA's by 2 and 4% of it (root mean squares), though their gaps are 19 and 23% wider. None of those was a one-electron level, or that of a hydroxyl's own search. The following tests are of the same methods in amorphous In–Ga–Zn oxides, and not in this film. At 34 sites r²SCAN's search was repeated with twice the effort and another seed. Of their 60 forms, 49 kept their energy within 0.05 eV. Seven came out lower, by up to 0.4 eV (about 30% of r²SCAN's gap), and four higher, by up to 0.75. Forms in five compositions were relaxed again in cells eight times as large, in r²SCAN at the lower cutoff and with no new search. Some bare vacancies then gave their electrons to the band, and fell by 0.4 to 1.5 eV (30% of r²SCAN's gap or more), so the small cell can hold forms that a film wouldn't. They were all three neutral ones whose filled level lay within 0.3 eV of the conduction edge, three of 13 from there to 0.7, and seven of nine at +1 within 0.6, but none of 13 deeper forms. With electrons kept at the defect, 39 levels moved by 0.05 eV (root mean square; 4% of that gap), and 81 formation energies by 0.06, but 20 others, in which more than five atoms move over 0.5 Å, by 0.18 (15%). Those tests were made before starts that rearrange the film were added at −1. With about twice the starts, that form's energy then stayed within 0.05 eV at 11 of 16 sites, fell at two, by up to 0.7 eV (about half of r²SCAN's gap), and rose at three, by up to 0.5. In cells eight times as large, 20 forms with two electrons trapped beside one H were relaxed again too. Five of the nine whose filled level lay over r²SCAN's conduction edge or within 0.3 eV of it gave them to the band, but none of 11 deeper ones. With their electrons kept, their levels moved by 0.05 eV (root mean square; 3% of r²SCAN's gap).", "lab_check": "Nothing that this method gives for defects in this film has been checked against measurements. Against six measured amorphous oxides with Sn or Mg, HSE06's gaps were on average 31% too narrow, and HISS's and DD-PBE0's 12 and 15% off (root mean squares). What follows is of the same method in oxides of In, Ga and Zn alone. We found no measured thermodynamic level or formation energy of this defect in an amorphous film, so those and their trends with composition are unchecked. In crystalline ZnO, r²SCAN makes H on an O site a shallow donor, as is observed. Five of hydrogen's harmonic wavenumbers in crystalline ZnO and In₂O₃ were 5.3% from measured ones in r²SCAN (root mean square, with the stretches' anharmonicity taken out), which just misses our bar of 5%. This defect's two were 8% low and 5% high. HSE06's gap of amorphous InGaZnO₄ is 21% under measured ones, and DD-PBE0's and HISS's are 8 to 9% over.", "cell": {"atoms": "In20 Sn20 Zn20 O90", "side_Å": 12.36, "film's_density_g/cm³": 6.49}, "site": "cell 3, site 120 (InSnZn2), an O that was chosen at random, apart from its cell's others", "that_O_in_the_perfect_film": {"its_metals_(and_how_many_O_each_has)": "Zn at 2.01 Å (5 O), Zn at 2.02 Å (5 O), Sn at 2.10 Å (6 O), In at 2.16 Å (6 O)", "Bader_charge_e": -1.29, "electron's_potential_energy_over_the_mean_at_O_eV": 0.09, "atoms_within_3.5_Å_xyz": "O 0.00 0.00 0.00; Zn -1.14 1.66 0.00; Zn 1.75 -0.58 0.83; Sn -0.28 -0.35 -2.05; In -1.17 -1.53 0.97; O -1.71 -1.70 -1.08; O -0.67 1.73 -1.96; O 0.79 -2.31 1.26; O 1.61 0.48 -2.24; O 1.18 0.05 2.75; O -2.33 -0.12 1.94; O -0.72 2.50 1.68; O 3.23 -0.78 -0.42; O 0.84 -1.96 -2.61"}, "cell's_gap_eV": {"r²SCAN": 1.15, "HSE06": 2.19, "DD-PBE0": 2.94, "HISS": 3.1, "HSE06, relaxed": 2.28}, "calculated_static_permittivity_in_the_correction": 15.0, "charges": [{"charge": "+1", "starting_structures": "28", "hydrogen_is": "H on metal", "hydrogen": [{"nearest_O_Å": 2.572, "its_metals": "Zn at 1.79 Å (3 O), In at 2.09 Å (5 O)", "Bader_charge_e": -0.5}], "from_the_chosen_site_Å": 0.3, "film's_change": {"furthest_move": "Zn by 0.26 Å"}, "atoms_within_3.5_Å_xyz": "H 0.00 0.00 0.00; Zn -1.11 1.39 -0.20; In -1.04 -1.64 0.79; Zn 2.02 -0.82 0.70; O -1.40 -1.73 -1.29; Sn -0.23 -0.53 -2.53; O -0.64 1.48 -2.16; O 0.90 -2.42 0.98; O 1.27 -0.11 2.47; O -0.64 2.33 1.40; O -2.24 -0.22 1.70; O 1.64 0.30 -2.34; In -0.08 1.39 3.11", "H's_wavenumbers_cm⁻¹": [1122, 822, 769], "formation_energy_eV": {"r²SCAN": 2.94, "HSE06": 2.95, "DD-PBE0": 3.29, "HISS": 3.64, "HSE06, relaxed": 2.98}, "of_which_the_images'_correction_in_r²SCAN_eV": 0.1, "a_lower_form_one_hop_away": {"hop": "from H on metal to a hydroxyl", "barrier_in_r²SCAN_eV": 1.7, "formation_energy_eV": {"r²SCAN": 2.78, "HSE06": 2.68, "DD-PBE0": 3.03, "HISS": 3.47, "HSE06, relaxed": 2.71}}, "to_add_for_a_free_energy_eV": {"for its O, against 0.2 bar of O₂": {"100 °C": -0.4}, "for its H, against 0.05 bar of H₂": {"100 °C": 0.28, "250 °C": 0.4}, "note": "Those two gases can't be in equilibrium together. In H₂, water sets a far lower potential for O, which wasn't calculated."}}, {"charge": "0", "starting_structures": "4, of which 4 gave electrons to the conduction band", "no_form": "r²SCAN found none here, and the hybrids weren't tried."}, {"charge": "−1", "starting_structures": "83, of which 64 gave electrons to the conduction band and 1 trapped their charge elsewhere in the film", "hydrogen_is": "H on metal", "hydrogen": [{"nearest_O_Å": 2.641, "its_metals": "Zn at 1.62 Å (4 O), Zn at 1.94 Å (4 O)", "Bader_charge_e": -0.44}], "trapped_electrons": {"of_the_highest_filled_level": "Sn with 5 O has 15% (and gains 0.68 e), In with 4 O has 11% (and gains 0.39 e), Zn with 4 O has 6% (and gains 0.15 e)", "closest_of_those_metals": "Sn–Zn at 2.93 Å, against 3.00 in the perfect film"}, "from_the_chosen_site_Å": 2.41, "film's_change": {"furthest_move": "O by 0.48 Å", "bonds_made": "1 Zn–O"}, "atoms_within_3.5_Å_xyz": "H 0.00 0.00 0.00; Zn -0.03 -1.59 0.27; Zn 0.77 1.70 0.52; O 2.39 0.59 0.96; O -0.61 2.55 -0.52; O -0.38 -0.64 -2.64; O -0.95 -1.05 2.37; O 1.42 -2.23 -1.03; O 0.12 1.57 2.38; In -0.56 1.52 -2.53; In 1.00 -0.39 2.86; O 1.47 -2.20 1.63; In 2.88 -1.22 -0.02; O -2.71 1.37 1.02; Zn -3.24 0.69 -0.70; O -1.27 -3.14 0.53", "H's_wavenumbers_cm⁻¹": [1558, 743, 628], "trapped_electrons'_Kohn–Sham_level_eV": {"r²SCAN": -0.05, "HSE06": -0.6, "DD-PBE0": -1.29, "HISS": -1.12, "HSE06, relaxed": -0.88}, "formation_energy_eV": {"r²SCAN": 5.26, "HSE06": 4.96, "DD-PBE0": 4.66, "HISS": 5.04, "HSE06, relaxed": 4.89}, "of_which_the_images'_correction_in_r²SCAN_eV": 0.07, "to_add_for_a_free_energy_eV": {"for its O, against 0.2 bar of O₂": {"100 °C": -0.4}, "for its H, against 0.05 bar of H₂": {"100 °C": 0.3}, "note": "Those two gases can't be in equilibrium together. In H₂, water sets a far lower potential for O, which wasn't calculated."}}], "level_(+1/−1)_from_the_conduction_edge_eV": {"r²SCAN": 1.16, "HSE06": 1.01, "DD-PBE0": 0.69, "HISS": 0.7, "HSE06, relaxed": 0.95}, "that_level_with_the_lower_forms_one_hop_away_eV": {"r²SCAN": 1.24, "HSE06": 1.14, "DD-PBE0": 0.82, "HISS": 0.79, "HSE06, relaxed": 1.09}, "stable_charge_at_the_conduction_edge,_before_any_hop": {"r²SCAN": "+1", "HSE06": "+1", "DD-PBE0": "+1", "HISS": "+1", "HSE06, relaxed": "+1"}, "those_methods_agree_on_it": true, "formation_energy_of_this_site's_vacancy_with_no_H,_before_any_settling_elsewhere,_by_charge_eV": {"+2": {"r²SCAN": 2.43, "HSE06": 2.61, "DD-PBE0": 3.29, "HISS": 3.78, "HSE06, relaxed": 2.65}, "0": {"r²SCAN": 3.87, "HSE06": 3.63, "DD-PBE0": 3.68, "HISS": 4.1, "HSE06, relaxed": 3.6}}, "energy_of_filling_it_from_H₂,_for_each_H,_with_electrons_at_the_conduction_edge_eV": {"from charge 0 to +1": {"r²SCAN": -0.94, "HSE06": -0.69, "DD-PBE0": -0.39, "HISS": -0.46, "HSE06, relaxed": -0.61}, "from charge +2 to +1": {"r²SCAN": 0.5, "HSE06": 0.34, "DD-PBE0": 0.0, "HISS": -0.14, "HSE06, relaxed": 0.33}}, "notes": ["At charge −1, in r²SCAN, the highest filled level lies over the conduction edge or within 0.3 eV of it, so in a larger cell the band may take its electrons."], "note_on_the_runs": "A run of rough relaxations has up to four, with the time of all and the steps of the longest.", "run_times": ["rough r²SCAN relaxations of a search, in our DFT code, 38 runs (150 atoms): 68 to 1,471 s each on 4 vCPUs (AMD EPYC, Intel Xeon).", "relaxations with a learned potential, and not DFT, 2 runs (150 atoms): 5 to 6 s each on one shared H100.", "r²SCAN relaxation and single point, in our DFT code, 3 runs (150 atoms): 159 to 199 s each on 8 vCPUs (AMD EPYC, Intel Xeon).", "single points in HSE06, DD-PBE0, HISS, with the search for lower states, in our DFT code, 2 runs (150 atoms): 510 to 1,237 s each on 16 vCPUs (AMD EPYC, Intel Xeon).", "HSE06 relaxation and single point, in our DFT code, 2 runs (150 atoms): 649 to 824 s each on 16 vCPUs (Intel Xeon).", "r²SCAN force constants by finite differences, in our DFT code, 3 runs (150 atoms): 196 to 207 s each on 8 vCPUs (AMD EPYC).", "the molecule O₂ in each method, in our DFT code (2 atoms): 66 s on one H200.", "the molecule H₂ in each method, in our DFT code (2 atoms): 73 s on one H200.", "single points in HSE06, DD-PBE0, HISS, with the search for lower states, in our DFT code (150 atoms): 46 s on one H100.", "HSE06 relaxation and single point, in our DFT code (150 atoms): 26 s on one H100.", "single points in r²SCAN, HSE06, DD-PBE0, HISS, with the search for lower states, in our DFT code (150 atoms): 4,031 s on 32 vCPUs (Intel Xeon).", "single points in HSE06, with the search for lower states, in our DFT code (150 atoms): 1,138 s on 32 vCPUs (Intel Xeon)."]}